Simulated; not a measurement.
{"formula": "HfRh6Sb", "space_group": "P4/mmm", "property": "plasma frequency and Fermi velocity", "method": {"name": "r²SCAN", "program": "The DFT code and BoltzTraP2 26.3.1", "known_error": "In our tests on 28 metals, its plasma frequencies missed the measured ones by 13% in the median and were mostly too high, most of all in the magnets Fe and FeSn, at 1.7 and 2.6 times the measured."}, "notes": ["BoltzTraP2 interpolated the bands from 1080 irreducible k-points. The sums over the Fermi surface are at 300 K, without spin–orbit coupling. The plasma frequency is Drude's, unscreened. All electrons are taken to have one mean free path λ, which isn't calculated. Correlations that make electrons heavier are left out."], "structure": {"cell": {"a": 5.542, "c": 3.925}, "sites": [["Hf", "1a", 0, 0, 0], ["Rh", "2f", 0, 0.5, 0], ["Rh", "4k", 0.2495, 0.2495, 0.5], ["Sb", "1c", 0.5, 0.5, 0]], "relaxed_in": "r²SCAN", "starting_structure": "a calculated one from the Alexandria database"}, "values": {"plasma_frequency_eV": 4.38, "rms_fermi_velocity_1e5_m_per_s": 4.43, "resistivity_times_mean_free_path_1e-16_ohm_m2": 12.1, "lowest_plasma_frequency_eV": 4.17, "highest_plasma_frequency_eV": 4.77, "resistivity_times_mean_free_path_along_best_axis_1e-16_ohm_m2": 10.3, "resistivity_times_mean_free_path_along_worst_axis_1e-16_ohm_m2": 13.3}, "ground_state": {"method": "r²SCAN", "program": "dft", "energy_above_hull_meV_per_atom": 4, "magnetic_order": "none"}, "notes_on_the_results": {"notes": ["The plasma frequency is 4.17 eV in the ab plane and 4.77 along c, with a root mean square of 4.38. On their own k-mesh, these sums have 0.56 states per eV and atom at the Fermi level.", "The resistivity times λ is 13.3 × 10⁻¹⁶ Ω m² in the ab plane and 10.3 along c, with a harmonic mean of 12.1."]}, "run_times": {"this_property": ["r²SCAN single point with band energies, 2 runs (8 atoms, 350 k-points): 19 s (bands at 70 k-points) and 23 s (bands at 180 k-points) on 4 vCPUs (AMD EPYC).", "r²SCAN single point with band energies, 5 runs (8 atoms, 350 k-points): from 11 s (bands at 420 k-points) to 15 s (bands at 1,080 k-points) on 16 vCPUs (AMD EPYC), summing to 66 s.", "BoltzTraP2, band interpolation and Boltzmann transport, 4 runs (8 atoms, 7 bands): from 6 s (70 irreducible k-points) to 11 s (1,080 irreducible k-points) on 4 vCPUs (AMD EPYC), summing to 31 s.", "Together these used 22 vCPU-minutes."]}}